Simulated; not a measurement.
{"formula": "EuZnB5O10", "space_group": "P2_1/c", "property": "electric field gradients and quadrupole couplings", "method": {"name": "r²SCAN", "program": "dft", "known_error": "In our tests on 74 crystals, none a known magnet or with a U, 83 quadrupole couplings lay typically 10% from the measured ones, but small ones can be far off, and in four salts with nearly degenerate d orbitals Fe's Mössbauer splittings were mostly 1.6 to 3 times too large."}, "notes": ["The gradients are for atoms at rest. Vzz is the tensor's principal value of largest size. A coupling is the size of eQVzz/h, for the isotope's tabulated quadrupole moment Q (Stone, IAEA, INDC(NDS)-0833, 2021). A site's number counts its element's sites in the structure's order.", "Spin–orbit coupling is left out, which can move the gradients at and beside Eu. In our tests it moved some heavy elements' by next to nothing, and Bi's in Bi₂Se₃ by over half.", "The gradients are those of the magnetic state, whose order, uneven filling of the orbitals or slight distortion can give a site a gradient or an asymmetry that the structure's symmetry forbids. Where it makes a site's atoms differ, the largest is given. An NQR line leaves out the hyperfine field of that order, which would split it.", "The remaining notes are on the crystal's structure and ground state.", "r²SCAN puts Eu's filled 4f levels too high, which narrows the gap of a compound of divalent Eu or closes it, and its volume can be 5% too small. It also binds trivalent Eu too weakly, by about 0.6 eV for each Eu atom beyond its usual error, in our test against measurement.", "Beside the open 4f shell of trivalent Ce, Eu or Yb, the gap in r²SCAN usually opens at the 4f levels, and was 4 to 8 times too narrow in our tests on five oxides.", "r²SCAN can choose the wrong magnetic order, or give one to a crystal that really has none."], "caution": "Some of these results are doubtful; see the notes after them.", "values": {"sites": {"Eu": {"Vzz_1e21_V_per_m2": null}, "Zn": {"Vzz_1e21_V_per_m2": 5.02, "asymmetry": 0.41, "isotope": "67Zn", "quadrupole_coupling_size_MHz": 14.8, "highest_NQR_line_MHz": 4.31}, "B1": {"Vzz_1e21_V_per_m2": 0.196, "asymmetry": 0.12, "Vzz_axis": "at 42° to its shortest bond (to O)", "isotope": "11B", "quadrupole_coupling_size_MHz": 0.192, "highest_NQR_line_MHz": 0.096}, "B2": {"Vzz_1e21_V_per_m2": 2.54, "asymmetry": 0.29, "Vzz_axis": "at 88° to its shortest bond (to O)", "isotope": "11B", "quadrupole_coupling_size_MHz": 2.49, "highest_NQR_line_MHz": 1.26}, "B3": {"Vzz_1e21_V_per_m2": -0.35, "asymmetry": 0.7, "Vzz_axis": "at 19° to its shortest bond (to O)", "isotope": "11B", "quadrupole_coupling_size_MHz": 0.342, "highest_NQR_line_MHz": 0.184}, "B4": {"Vzz_1e21_V_per_m2": 0.4, "asymmetry": 0.31, "Vzz_axis": "at 76° to its shortest bond (to O)", "isotope": "11B", "quadrupole_coupling_size_MHz": 0.396, "highest_NQR_line_MHz": 0.201}, "B5": {"Vzz_1e21_V_per_m2": 2.61, "asymmetry": 0.16, "Vzz_axis": "at 90° to its shortest bond (to O)", "isotope": "11B", "quadrupole_coupling_size_MHz": 2.56, "highest_NQR_line_MHz": 1.29}, "O1": {"Vzz_1e21_V_per_m2": 8.32, "asymmetry": 0.3, "isotope": "17O", "quadrupole_coupling_size_MHz": 5.15, "highest_NQR_line_MHz": 1.52}, "O2": {"Vzz_1e21_V_per_m2": 8.27, "asymmetry": 0.61, "isotope": "17O", "quadrupole_coupling_size_MHz": 5.12, "highest_NQR_line_MHz": 1.44}, "O3": {"Vzz_1e21_V_per_m2": 5.13, "asymmetry": 0.75, "isotope": "17O", "quadrupole_coupling_size_MHz": 3.18, "highest_NQR_line_MHz": 0.875}, "O4": {"Vzz_1e21_V_per_m2": 8.08, "asymmetry": 0.64, "isotope": "17O", "quadrupole_coupling_size_MHz": 5.0, "highest_NQR_line_MHz": 1.4}, "O5": {"Vzz_1e21_V_per_m2": -8.15, "asymmetry": 0.86, "isotope": "17O", "quadrupole_coupling_size_MHz": 5.04, "highest_NQR_line_MHz": 1.37}, "O6": {"Vzz_1e21_V_per_m2": -7.67, "asymmetry": 0.82, "isotope": "17O", "quadrupole_coupling_size_MHz": 4.75, "highest_NQR_line_MHz": 1.29}, "O7": {"Vzz_1e21_V_per_m2": 7.78, "asymmetry": 0.4, "isotope": "17O", "quadrupole_coupling_size_MHz": 4.82, "highest_NQR_line_MHz": 1.4}, "O8": {"Vzz_1e21_V_per_m2": 8.15, "asymmetry": 0.48, "isotope": "17O", "quadrupole_coupling_size_MHz": 5.05, "highest_NQR_line_MHz": 1.45}, "O9": {"Vzz_1e21_V_per_m2": -5.62, "asymmetry": 0.59, "isotope": "17O", "quadrupole_coupling_size_MHz": 3.48, "highest_NQR_line_MHz": 0.984}, "O10": {"Vzz_1e21_V_per_m2": -10.2, "asymmetry": 0.62, "isotope": "17O", "quadrupole_coupling_size_MHz": 6.31, "highest_NQR_line_MHz": 1.78}}}, "structure": {"cell": {"a": 8.659, "b": 7.607, "c": 12.462, "beta": 131.17}, "sites": [["Eu", "4e", 0.0489, 0.1835, 0.2384], ["Zn", "4e", 0.4832, 0.5883, 0.8749], ["B", "4e", 0.0905, 0.6738, 0.6063], ["B", "4e", 0.1519, 0.6002, 0.9976], ["B", "4e", 0.2751, 0.0304, 0.0542], ["B", "4e", 0.3452, 0.5766, 0.2604], ["B", "4e", 0.4805, 0.1875, 0.9139], ["O", "4e", 0.0248, 0.7273, 0.9824], ["O", "4e", 0.0887, 0.1043, 0.9174], ["O", "4e", 0.1157, 0.5506, 0.8794], ["O", "4e", 0.1988, 0.7092, 0.2314], ["O", "4e", 0.2365, 0.5302, 0.6483], ["O", "4e", 0.3124, 0.5348, 0.1293], ["O", "4e", 0.3175, 0.088, 0.8062], ["O", "4e", 0.3237, 0.6271, 0.5079], ["O", "4e", 0.4273, 0.1517, 0.4315], ["O", "4e", 0.4494, 0.1497, 0.1326]], "relaxed_in": "r²SCAN", "starting_structure": "a measured one from the Crystallography Open Database"}, "ground_state": {"method": "r²SCAN", "program": "dft", "energy_above_hull_meV_per_atom": 0, "magnetic_order": "ferromagnetic", "kind_of_order_is_decided_in_this_method": false}, "notes_on_the_results": {"notes": ["In 10²¹ V/m², Vzz comes out as −15.2 (asymmetry 0.50) at Eu. That isn't given as a value, since the f shell isn't half full, and this calculation can't be relied on for which of its orbitals are filled.", "By Löwdin's projections, B2's p orbital along the axis of Vzz holds 0.52 electrons, and the two across it 0.63 each on average; B4's p orbital along the axis of Vzz holds 0.58 electrons, and the two across it 0.59 each on average; B5's p orbital along the axis of Vzz holds 0.51 electrons, and the two across it 0.63 each on average. These counts move charge from anions to cations, so they compare only between sites with like neighbours, and to about 0.03 electron. In our tests an imbalance of under 0.2 electron followed the gradient poorly.", "Where the asymmetry is near 1, Vzz's sign and axis say little.", "The remaining notes are on the crystal's structure and ground state.", "Its Eu has a moment of about 6 μB, which marks it as trivalent, or nearly so. The real trivalent ion has no moment in its ground state, since its orbital moment, which is left out here, cancels its spin. r²SCAN also puts its one empty majority-spin 4f level at or just above the Fermi level, which closes any real gap or makes it far too narrow.", "The magnetic order is undecided, since the lowest states are too close to rank with confidence."]}, "run_times": {"this_property": ["r²SCAN single point with electric field gradients (68 atoms, 72 k-points, spin-polarised): 2.2 min on 16 vCPUs (AMD EPYC).", "r²SCAN single point (68 atoms, 72 k-points, spin-polarised): 3.0 min on 16 vCPUs (AMD EPYC).", "Together these used 83 vCPU-minutes."]}}